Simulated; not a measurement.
{"formula": "Pd4AuBi2", "space_group": "C2/m", "property": "plasma frequency and Fermi velocity", "method": {"name": "r²SCAN", "program": "The DFT code and BoltzTraP2 26.3.1", "known_error": "In our tests on 28 metals, its plasma frequencies missed the measured ones by 13% in the median and were mostly too high, most of all in the magnets Fe and FeSn, at 1.7 and 2.6 times the measured."}, "notes": ["BoltzTraP2 interpolated the bands from 1640 irreducible k-points. The sums over the Fermi surface are at 300 K, without spin–orbit coupling. The plasma frequency is Drude's, unscreened. All electrons are taken to have one mean free path λ, which isn't calculated. Correlations that make electrons heavier are left out."], "structure": {"cell": {"a": 14.279, "b": 6.17, "c": 6.777, "beta": 117.71}, "sites": [["Pd", "4g", 0, 0.2428, 0], ["Pd", "4i", 0.1282, 0, 0.849], ["Pd", "8j", 0.2326, 0.2419, 0.2596], ["Au", "4i", 0.3927, 0, 0.6094], ["Bi", "4i", 0.1019, 0, 0.4032], ["Bi", "4i", 0.3672, 0, 0.1312]], "relaxed_in": "r²SCAN", "starting_structure": "a calculated one, made by putting other elements into a structure from the Materials Project or the Crystallography Open Database and relaxing it with the learned potential PET-OMat"}, "values": {"plasma_frequency_eV": 4.36, "rms_fermi_velocity_1e5_m_per_s": 5.53, "resistivity_times_mean_free_path_1e-16_ohm_m2": 14.9, "lowest_plasma_frequency_eV": 3.39, "highest_plasma_frequency_eV": 4.82, "resistivity_times_mean_free_path_along_best_axis_1e-16_ohm_m2": 12.6, "resistivity_times_mean_free_path_along_worst_axis_1e-16_ohm_m2": 22.8}, "ground_state": {"method": "r²SCAN", "program": "dft", "energy_above_hull_meV_per_atom": 23, "magnetic_order": "none"}, "notes_on_the_results": {"notes": ["The plasma frequency is 4.82 eV at 9° from c, 4.73 along b and 3.39 at 9° from the normal to the bc plane, with a root mean square of 4.36. On their own k-mesh, these sums have 0.45 states per eV and atom at the Fermi level.", "The resistivity times λ is 12.6 × 10⁻¹⁶ Ω m² along b, 12.9 at 5° from c and 22.8 at 5° from the normal to the bc plane, with a harmonic mean of 14.9."]}, "run_times": {"this_property": ["r²SCAN single point with band energies, 9 runs (14 atoms, 200 k-points): from 22 s (bands at 88 k-points) to 83 s (bands at 320 k-points) on 16 vCPUs, summing to 7.1 min.", "BoltzTraP2, band interpolation and Boltzmann transport, 4 runs (14 atoms, 7 bands): from 3 s (88 irreducible k-points) to 13 s (1,640 irreducible k-points) on 4 vCPUs (AMD EPYC), summing to 27 s.", "Together these used 1.9 vCPU-hours."]}}